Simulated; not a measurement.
{"formula": "VO(SO4)·3H2O", "space_group": "P2_1/c", "property": "relaxed structure and formation energy", "method": {"name": "r²SCAN+U+rVV10 (U = 1 eV on V)", "program": "dft", "known_error": "On molecular and organic crystals with hydrogen in our tests, none with a Hubbard U, it put 14 formation energies 0.1 eV per atom below their measured enthalpies, and made volumes 5% too small, on average. Its competing phases and elements may have used any of our builds. Put on one zero, their energies agreed within 0.13 meV per atom in nine of ten, but about one magnetic run in fifty ended in another state."}, "notes": ["The hull is built from a list of measured and predicted phases of these elements, in the same method. Most of those were relaxed by a learned potential and then loosely by DFT, which in a few left the potential's cell as it was.", "The energies of the metals with a U, and of O₂, F₂ and Cl₂, each have a shift that is fitted to measured formation enthalpies.", "The formation energy leaves out zero-point energy, which matters with so much hydrogen.", "A label such as H1 counts that element's sites, in the structure's order.", "The formation energy is relative to V's fitted energy, H₂ molecules, orthorhombic S₈ and O₂'s fitted energy.", "Our list of phases has no other structure of this formula, so none was compared.", "In our tests on six oxides and oxyhalides of Ti or V with one d electron, the gap in r²SCAN with a U was 0.1 to 0.7 eV too narrow in three, but about 0.8 too wide in the three whose measured gaps are only 0.1 to 0.2 eV.", "r²SCAN+U+rVV10 can choose the wrong magnetic order, or give one to a crystal that really has none.", "A U can give moments to a compound with one d electron that really has none, as it does the metal SrVO₃, and VO₂, whose ions really pair."], "caution": "Some of these results are doubtful; see the notes after them.", "values": {"formation_energy_eV_per_atom": -1.463, "energy_above_hull_meV_per_atom": 2, "band_gap_eV": 2.84, "gap_is_direct": true, "least_direct_gap_eV": 2.84, "density_g_per_cm3": 2.39, "volume_Å3_per_atom": 9.44, "magnetic_order": "ferromagnetic", "kind_of_order_is_decided_in_this_method": false, "net_moment_μB_per_formula_unit": 1.0, "dimensions_of_bonding": 0, "is_polar": false, "nearest_neighbours_Å": {"H–O": 0.97, "S–O": 1.46, "V–O": 1.58}, "neighbours": {"V": "6 O (1 at 1.58, 4 at 2.01 to 2.04 and 1 at 2.29 Å) [VO₆ octahedron, uneven bonds, angles 76 to 103°]", "H1": "1 O at 0.98 Å, facing 1 O at 1.79 Å (O–H···O 166°)", "H2, H3, H5 and H6": "1 O at 0.98 to 0.99 Å, facing 1 O at 1.68 to 1.74 Å (O–H···O 167 to 177°)", "H4": "1 O at 0.97 Å, facing 1 O at 2.04 Å (O–H···O 153°)", "S": "4 O (1 at 1.46, 2 at 1.48 and 1 at 1.49 Å)", "O1 and O6": "1 S at 1.48 to 1.49 Å and 1 V at 2.01 Å (S–O–V 132 to 135°)", "O2 and O8": "2 H at 0.98 to 0.99 Å (106 to 108° apart) and 1 V at 2.01 to 2.04 Å", "O3": "1 V at 1.58 Å", "O4": "2 H at 0.97 and 0.98 Å (106° apart) and 1 V at 2.29 Å", "O5 and O7": "1 S at 1.46 to 1.48 Å"}, "lowest_mixture_of_other_formulas": [{"formula": "VO(SO4)·5H2O", "space_group": "P2_1/c", "share_of_atoms": 0.688, "formation_energy_eV_per_atom": -1.366, "structure_is_from": "the Materials Project"}, {"formula": "VO(SO4)·H2O", "space_group": "P2_12_12_1", "share_of_atoms": 0.312, "formation_energy_eV_per_atom": -1.68, "structure_is_by_analogy": true}], "energy_above_that_mixture_meV_per_atom": 2}, "measured": ["Measured at an unlisted temperature: a = 7.394 Å, b = 7.411 Å, c = 12.219 Å and β = 108.90° (Schindler et al., The Canadian Mineralogist, 2003; COD 9004734). The relaxed volume is 4.6% smaller. In the measured cell, the relaxed fractional coordinates put every atom within 0.15 Å of its measured place.", "Measured on (VO)SO4(H2O)3 (phase not stated): density 2.21 g/cm³.", "Measured: volume 9.90 Å³/atom (diffraction)."], "structure": {"cell": {"a": 7.283, "b": 7.296, "c": 12.02, "beta": 108.91}, "sites": [["V", "4e", 0.1937, 0.2217, 0.1257], ["H", "4e", 0.0272, 0.0134, 0.3774], ["H", "4e", 0.1489, 0.5237, 0.2431], ["H", "4e", 0.3135, 0.5156, 0.0209], ["H", "4e", 0.3279, 0.1544, 0.4449], ["H", "4e", 0.4325, 0.7583, 0.3239], ["H", "4e", 0.4831, 0.7136, 0.7074], ["S", "4e", 0.261, 0.6403, 0.488], ["O", "4e", 0.0688, 0.6955, 0.4961], ["O", "4e", 0.1035, 0.0335, 0.6649], ["O", "4e", 0.1783, 0.0942, 0.2287], ["O", "4e", 0.2449, 0.096, 0.4836], ["O", "4e", 0.2612, 0.6492, 0.3664], ["O", "4e", 0.3058, 0.049, 0.0339], ["O", "4e", 0.4088, 0.7334, 0.0634], ["O", "4e", 0.4699, 0.1877, 0.7073]], "relaxed_in": "r²SCAN+U+rVV10 (U = 1 eV on V)", "before_relaxation": {"source": "a measured one from the Crystallography Open Database", "space_group": "P2_1/c", "cell": {"a": 7.394, "b": 7.411, "c": 12.219, "beta": 108.9}, "sites": [["V", "4e", 0.1933, 0.217, 0.1252], ["H", "4e", 0.019, 0.001, 0.373], ["H", "4e", 0.162, 0.512, 0.247], ["H", "4e", 0.312, 0.512, 0.009], ["H", "4e", 0.323, 0.152, 0.443], ["H", "4e", 0.439, 0.749, 0.328], ["H", "4e", 0.4823, 0.726, 0.7083], ["S", "4e", 0.2583, 0.641, 0.4874], ["O", "4e", 0.0684, 0.6988, 0.4914], ["O", "4e", 0.1112, 0.0398, 0.6696], ["O", "4e", 0.1738, 0.0937, 0.226], ["O", "4e", 0.2449, 0.1028, 0.4872], ["O", "4e", 0.2617, 0.6426, 0.369], ["O", "4e", 0.2983, 0.0427, 0.0356], ["O", "4e", 0.402, 0.735, 0.0596], ["O", "4e", 0.4695, 0.2042, 0.7081]]}}, "notes_on_the_results": {"notes": ["DFT reaches this structure both by itself and after a learned potential has taken the relaxation's first steps. No distortion of lower symmetry was looked for, except any that an order of spins or orbitals brings, so the crystal may be unstable against one.", "The lowest orders that were compared lie within 1 meV per magnetic atom of each other, so in this method the crystal would order only below about 10 K, if at all, unless other pairs of spins couple more strongly.", "Through its 6 O, V shares corners with 2 S. Through its 4 O, S shares corners with 2 V.", "The strongest bonds, judged by their lengths, form separate V₂H₁₂S₂O₁₆ groups, and the shortest contact between those is H–O at 1.68 Å. Between atoms other than H it is O–O at 2.67 Å.", "The relaxed crystal is itself among the listed phases, one from the Materials Project, and the Materials Project or the COD lists a sample in its space group.", "The magnetic order is undecided, since the lowest states are too close to rank with confidence.", "Occupations of the d shells' natural orbitals, out of 1 for each spin, with U = 1 eV on V: V, majority 0.99, 0.38, 0.30 × 2, 0.21 and minority 0.33, 0.23, 0.22, 0.20, 0.06.", "The electrons with a U may settle in several states, and this is the lowest that a search found in this cell.", "The band gap is direct, at the zone-boundary point k = (0.5, 0.5, 0). Both edges of the gap belong to the majority spin. The valence bands are as high at the zone-boundary point k = (0.5, 0.5, −0.5), to within 0.01 eV. Here k is in the reciprocal axes of the conventional cell."]}, "run_times": {"relaxation_and_ground_state": ["The learned potential PET-OMat, first guess at the structure, which DFT may not use (64 atoms): 17 s on 4 vCPUs (Intel Xeon).", "r²SCAN+U+rVV10 single point, 5 runs (64 atoms, spin-polarised): from 33 s to 41 s (both of those: 18 k-points) on 4 vCPUs, summing to 3.0 min.", "r²SCAN+U+rVV10 single point (64 atoms, 12 k-points, spin-polarised, light settings): 8 s on 16 vCPUs (AMD EPYC).", "r²SCAN+U+rVV10 search for the lowest filling of the orbitals, 2 runs (64 atoms, spin-polarised, light settings): 28 s (4 k-points) and 1.8 min (6 k-points) on 4 vCPUs (AMD EPYC 9R45).", "r²SCAN+U+rVV10 search for the lowest filling of the orbitals (64 atoms, 4 k-points, spin-polarised, light settings): 55 s on 16 vCPUs (AMD EPYC).", "r²SCAN+U+rVV10 relaxation, 4 runs (64 atoms, spin-polarised): from 5 s (75 k-points, 2 steps) to 9 s (18 k-points, 13 steps) on one H100 GPU, summing to 24 s.", "r²SCAN+U+rVV10 single point, 16 runs (light settings): from 13 s (64 atoms, 24 k-points) to 64 s (128 atoms, 12 k-points, spin-polarised) on 16 vCPUs, summing to 9.2 min.", "r²SCAN+U+rVV10 relaxation (64 atoms, 75 k-points, spin-polarised, 2 steps): 3.1 min on 16 vCPUs (Intel Xeon).", "r²SCAN+U+rVV10 single point with band energies, 2 runs (64 atoms, 75 k-points, spin-polarised): 64 s (bands at 33 k-points) and 2.5 min (bands at 70 k-points) on 16 vCPUs (AMD EPYC).", "Together these used 4.9 vCPU-hours and 24 s of an H100."]}}